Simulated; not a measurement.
{"material": "Cu(001) on TaN-ended TaN(0001) (ε-TaN structure)", "family": "metal films on conducting carbides and nitrides", "design": {"metal": "Cu(001)", "substrate": "epsilon-TaN(0001):TaN"}, "interface": "Cu(001) on TaN-ended TaN(0001) (ε-TaN structure)", "metal_structure": "fcc", "model": "A clean film on a clean face, at 0 K. It is strained to a common cell with at least six of its atoms to a layer, and never to a smaller one or a multiple of that, even where the two lattices match, so it usually meets the face at many different sites. The work of adhesion is the work to part them, or twice the metal's surface energy if that is less. The contact angle follows from it by the Young–Dupré equation.", "method": "r²SCAN+rVV10 with PAW at 450 eV, in the DFT code. The learned potential PET-MAD searched for the face's reconstruction and the film's placing, and DFT relaxed the lowest that it found, with the ceramic's lower half held and the film's outer layers rigid. There is no dipole correction. Each material's crystal and surface energy, and an insulator's band edges, were calculated once beforehand, and aren't among this design's timed runs.", "check_against_measurements": {"summary": "The work of adhesion was compared with published wetting, mostly read at second hand (Samsonov 1980, Xiao 1996, Nicholas 1998, Frage 2002, and others). Nearly all is of liquid drops, whose works were divided by 0.78, the median ratio of the liquids' measured tensions to the calculated surface energies. Only six pairs on these crystals were scored, too few for a verdict. Changes between Ag, Cu, Co and Ni on TiN were 0.89 J/m² off, against 1.68 for predicting none. The one change of substrate was 2.7 J/m² off, against a single doubtful angle for Co on ZrN, so the least change is supported only for a change of metal. On TiN and TiC, Ag, Cu, Co and Sn came out 0.5 to 1.2 J/m² too high. Pairs that reacted in the laboratory or were disputed were left out, though some are allowed here, such as Co on TiC. The angle was not scored, and the height is unchecked. Those six are all on the rock salt structure. Two that were found later, Cu on Mo₂C and Ag on Ti₂SnC, were missed by 0.1 and 0.2 J/m². The second was calculated to wet fully, so its value is just twice silver's surface energy. The other structures are unchecked, as are films of Sb, Bi and compounds.", "properties": {"work of adhesion": {"bar": "missed, with an error in a change of 1.30 J/m² where at most 0.45 was allowed, on 4 independent changes where 8 were needed", "least_change_taken_as_resolved": "1.5 J/m²"}}}, "warnings": ["This face's ending names its highest atoms, or an ionic crystal's highest cation, which needn't make up its whole outer plane."], "work_of_adhesion_J_per_m2": 2.3, "work_to_part_J_per_m2": 2.3, "work_to_part_before_sides_relax_J_per_m2": 2.86, "work_to_part_by_PET_MAD_J_per_m2": 1.76, "given_back_as_sides_relax_J_per_m2": {"film": 0.34, "ceramic": 0.23}, "contact_angle_degrees": 82, "metal_surface_energy_J_per_m2": 2.02, "ceramic_surface_energy_mean_of_both_faces_J_per_m2": 3.96, "first_layer_above_highest_ceramic_atom_angstrom": 1.99, "first_layer_to_nearest_ceramic_atom": {"Cu–Ta": {"least_angstrom": 2.48, "mean_angstrom": 2.86, "film_atoms": 15, "film_atoms_near_the_least": 8, "near_means_within_angstrom": 0.35}, "Cu–N": {"least_angstrom": 1.98, "mean_angstrom": 2.2, "film_atoms": 15, "film_atoms_near_the_least": 12, "near_means_within_angstrom": 0.35}}, "in_the_top_angstrom_of_a_cell_of_the_bare_face": "1 Ta and 3 N", "area_angstrom2": 93.3, "film_principal_strains": [0.0096, -0.0285], "angle_as_laid_between_film_shortest_in_plane_bond_and_face_shortest_repeat_degrees": 13.9, "k_mesh": [3, 3, 1], "crystals": ["TaN is indexed in P-62m, with a = 5.189 Å, c = 2.904 Å, as DFT relaxed it. It started from the Crystallography Open Database's entry 2106407, which PET-MAD relaxed first."], "structure_relaxed_by_PET_MAD": {"cell_angstrom": [[10.378, 0.0, 0.0], [5.189, 8.988, 0.0], [0.0, 0.0, 25.72]], "elements": ["Ta", "Ta", "Ta", "Ta", "N", "N", "N", "N", "N", "N", "N", "N", "N", "N", "N", "N", "Ta", "Ta", "Ta", "Ta", "Ta", "Ta", "Ta", "Ta", "Ta", "Ta", "Ta", "Ta", "N", "N", "N", "N", "N", "N", "N", "N", "N", "N", "N", "N", "Ta", "Ta", "Ta", "Ta", "Ta", "Ta", "Ta", "Ta", "Ta", "Ta", "Ta", "Ta", "N", "N", "N", "N", "N", "N", "N", "N", "N", "N", "N", "N", "Ta", "Ta", "Ta", "Ta", "Ta", "Ta", "Ta", "Ta", "Cu", "Cu", "Cu", "Cu", "Cu", "Cu", "Cu", "Cu", "Cu", "Cu", "Cu", "Cu", "Cu", "Cu", "Cu", "Cu", "Cu", "Cu", "Cu", "Cu", "Cu", "Cu", "Cu", "Cu", "Cu", "Cu", "Cu", "Cu", "Cu", "Cu", "Cu", "Cu", "Cu", "Cu", "Cu", "Cu", "Cu", "Cu", "Cu", "Cu", "Cu", "Cu", "Cu", "Cu", "Cu", "Cu", "Cu", "Cu", "Cu", "Cu", "Cu", "Cu", "Cu", "Cu", "Cu", "Cu", "Cu", "Cu", "Cu", "Cu"], "positions_angstrom": [[10.387, -0.072, 12.659], [13.011, 4.49, 12.655], [5.195, 0.065, 12.66], [7.724, 4.491, 12.645], [1.97, 0.048, 12.634], [4.628, 4.492, 12.655], [7.155, -0.054, 12.634], [9.668, 4.49, 12.673], [6.824, 6.237, 12.665], [4.18, 1.764, 12.663], [11.959, 6.148, 12.636], [9.411, 1.619, 12.664], [14.556, 7.219, 12.665], [11.956, 2.831, 12.637], [9.41, 7.359, 12.666], [6.822, 2.743, 12.666], [5.205, 5.991, 11.321], [2.586, 1.529, 11.315], [10.354, 5.987, 11.339], [7.79, 1.465, 11.331], [7.788, 7.518, 11.331], [5.203, 2.993, 11.321], [12.961, 7.454, 11.316], [10.352, 2.995, 11.339], [0.001, -0.01, 9.768], [2.604, 4.493, 9.765], [5.189, 0.009, 9.768], [7.773, 4.494, 9.765], [2.024, 0.013, 9.812], [4.634, 4.495, 9.81], [7.212, -0.012, 9.812], [9.79, 4.494, 9.825], [6.78, 6.257, 9.813], [4.174, 1.761, 9.809], [11.951, 6.23, 9.813], [9.371, 1.74, 9.821], [4.172, 7.226, 9.81], [1.571, 2.756, 9.814], [9.37, 7.245, 9.823], [6.779, 2.73, 9.815], [5.189, 5.992, 8.369], [2.594, 1.498, 8.369], [10.378, 5.992, 8.369], [7.784, 1.498, 8.369], [7.784, 7.49, 8.369], [5.189, 2.996, 8.369], [12.972, 7.49, 8.369], [10.378, 2.996, 8.369], [10.378, 0.001, 6.877], [12.972, 4.494, 6.877], [5.189, 0.001, 6.877], [7.783, 4.494, 6.877], [2.028, 0.001, 6.921], [4.623, 4.495, 6.921], [7.217, 0.001, 6.921], [9.812, 4.495, 6.921], [6.769, 6.251, 6.923], [4.174, 1.757, 6.923], [11.958, 6.251, 6.923], [9.364, 1.757, 6.923], [14.552, 7.231, 6.92], [11.958, 2.737, 6.92], [9.363, 7.231, 6.92], [6.768, 2.737, 6.92], [5.19, 5.993, 5.5], [2.595, 1.499, 5.5], [10.378, 5.993, 5.5], [7.784, 1.499, 5.5], [7.781, 7.49, 5.5], [5.187, 2.997, 5.5], [12.97, 7.49, 5.5], [10.376, 2.997, 5.5], [11.346, 2.675, 14.539], [3.862, 2.425, 14.582], [12.86, 4.486, 15.116], [7.178, 2.714, 14.652], [5.279, 4.496, 14.588], [3.852, 6.552, 14.579], [9.39, 4.484, 14.694], [7.182, 6.268, 14.654], [5.597, 8.159, 15.07], [11.349, 6.3, 14.541], [9.28, 7.685, 14.689], [2.34, 0.477, 14.554], [12.719, 8.5, 14.553], [5.601, 0.815, 15.073], [9.274, 1.296, 14.689], [0.551, 0.999, 16.58], [3.87, 0.8, 16.613], [2.316, 2.637, 16.624], [7.488, 1.01, 16.582], [5.647, 2.697, 16.591], [4.072, 4.484, 16.727], [9.184, 2.808, 16.559], [7.364, 4.49, 16.44], [5.643, 6.277, 16.589], [10.956, 4.489, 16.59], [9.183, 6.168, 16.556], [7.486, 7.966, 16.58], [12.699, 6.337, 16.624], [10.931, 7.974, 16.582], [14.25, 8.177, 16.615], [10.907, 2.691, 18.44], [3.988, 2.691, 18.44], [12.636, 4.488, 18.44], [7.448, 2.691, 18.44], [5.718, 4.488, 18.44], [3.988, 6.286, 18.44], [9.177, 4.488, 18.44], [7.448, 6.286, 18.44], [5.718, 8.083, 18.44], [10.907, 6.286, 18.44], [9.177, 8.083, 18.44], [2.258, 0.893, 18.44], [12.636, 8.083, 18.44], [5.718, 0.893, 18.44], [9.177, 0.893, 18.44], [0.529, 0.893, 20.22], [3.988, 0.893, 20.22], [2.258, 2.691, 20.22], [7.448, 0.893, 20.22], [5.718, 2.691, 20.22], [3.988, 4.488, 20.22], [9.177, 2.691, 20.22], [7.448, 4.488, 20.22], [5.718, 6.286, 20.22], [10.907, 4.488, 20.22], [9.177, 6.286, 20.22], [7.448, 8.083, 20.22], [12.636, 6.286, 20.22], [10.907, 8.083, 20.22], [14.366, 8.083, 20.22]]}, "structure_relaxed_by_DFT": {"cell_angstrom": [[10.378, 0.0, 0.0], [5.189, 8.988, 0.0], [0.0, 0.0, 25.72]], "elements": ["Ta", "Ta", "Ta", "Ta", "N", "N", "N", "N", "N", "N", "N", "N", "N", "N", "N", "N", "Ta", "Ta", "Ta", "Ta", "Ta", "Ta", "Ta", "Ta", "Ta", "Ta", "Ta", "Ta", "N", "N", "N", "N", "N", "N", "N", "N", "N", "N", "N", "N", "Ta", "Ta", "Ta", "Ta", "Ta", "Ta", "Ta", "Ta", "Ta", "Ta", "Ta", "Ta", "N", "N", "N", "N", "N", "N", "N", "N", "N", "N", "N", "N", "Ta", "Ta", "Ta", "Ta", "Ta", "Ta", "Ta", "Ta", "Cu", "Cu", "Cu", "Cu", "Cu", "Cu", "Cu", "Cu", "Cu", "Cu", "Cu", "Cu", "Cu", "Cu", "Cu", "Cu", "Cu", "Cu", "Cu", "Cu", "Cu", "Cu", "Cu", "Cu", "Cu", "Cu", "Cu", "Cu", "Cu", "Cu", "Cu", "Cu", "Cu", "Cu", "Cu", "Cu", "Cu", "Cu", "Cu", "Cu", "Cu", "Cu", "Cu", "Cu", "Cu", "Cu", "Cu", "Cu", "Cu", "Cu", "Cu", "Cu", "Cu", "Cu", "Cu", "Cu", "Cu", "Cu", "Cu", "Cu"], "positions_angstrom": [[10.388, -0.054, 12.557], [13.023, 4.494, 12.566], [5.199, 0.053, 12.558], [7.74, 4.493, 12.542], [1.978, 0.035, 12.593], [4.641, 4.493, 12.603], [7.167, -0.036, 12.593], [9.693, 4.493, 12.639], [6.825, 6.234, 12.618], [4.19, 1.764, 12.617], [11.967, 6.166, 12.593], [9.408, 1.644, 12.631], [14.569, 7.222, 12.618], [11.967, 2.821, 12.592], [9.408, 7.344, 12.631], [6.824, 2.752, 12.618], [5.214, 5.994, 11.323], [2.593, 1.526, 11.321], [10.351, 5.992, 11.35], [7.795, 1.471, 11.332], [7.795, 7.516, 11.332], [5.214, 2.993, 11.323], [12.971, 7.46, 11.321], [10.352, 2.996, 11.349], [0.001, -0.007, 9.756], [2.6, 4.494, 9.759], [5.19, 0.007, 9.756], [7.78, 4.494, 9.748], [2.033, 0.009, 9.806], [4.637, 4.494, 9.804], [7.222, -0.01, 9.806], [9.806, 4.494, 9.818], [6.776, 6.261, 9.804], [4.172, 1.767, 9.804], [11.949, 6.243, 9.812], [9.367, 1.752, 9.814], [4.172, 7.22, 9.804], [1.571, 2.745, 9.811], [9.367, 7.236, 9.814], [6.776, 2.726, 9.803], [5.189, 5.992, 8.369], [2.594, 1.498, 8.369], [10.378, 5.992, 8.369], [7.784, 1.498, 8.369], [7.784, 7.49, 8.369], [5.189, 2.996, 8.369], [12.972, 7.49, 8.369], [10.378, 2.996, 8.369], [10.378, 0.001, 6.877], [12.972, 4.494, 6.877], [5.189, 0.001, 6.877], [7.783, 4.494, 6.877], [2.028, 0.001, 6.921], [4.623, 4.495, 6.921], [7.217, 0.001, 6.921], [9.812, 4.495, 6.921], [6.769, 6.251, 6.923], [4.174, 1.757, 6.923], [11.958, 6.251, 6.923], [9.364, 1.757, 6.923], [14.552, 7.231, 6.92], [11.958, 2.737, 6.92], [9.363, 7.231, 6.92], [6.768, 2.737, 6.92], [5.19, 5.993, 5.5], [2.595, 1.499, 5.5], [10.378, 5.993, 5.5], [7.784, 1.499, 5.5], [7.781, 7.49, 5.5], [5.187, 2.997, 5.5], [12.97, 7.49, 5.5], [10.376, 2.997, 5.5], [11.322, 2.712, 14.473], [3.853, 2.419, 14.518], [12.843, 4.491, 15.04], [7.184, 2.738, 14.581], [5.246, 4.491, 14.521], [3.852, 6.562, 14.517], [9.375, 4.49, 14.626], [7.186, 6.247, 14.582], [5.594, 8.142, 14.978], [11.32, 6.274, 14.473], [9.262, 7.715, 14.612], [2.278, 0.513, 14.495], [12.662, 8.475, 14.492], [5.596, 0.84, 14.979], [9.262, 1.279, 14.607], [0.533, 0.995, 16.481], [3.868, 0.797, 16.512], [2.302, 2.63, 16.524], [7.468, 1.006, 16.485], [5.631, 2.71, 16.492], [4.052, 4.49, 16.634], [9.167, 2.803, 16.461], [7.358, 4.492, 16.362], [5.63, 6.271, 16.491], [10.94, 4.491, 16.5], [9.167, 6.181, 16.459], [7.466, 7.977, 16.486], [12.679, 6.351, 16.524], [10.913, 7.987, 16.482], [14.245, 8.183, 16.513], [10.894, 2.693, 18.324], [3.975, 2.693, 18.324], [12.624, 4.49, 18.324], [7.435, 2.693, 18.324], [5.705, 4.49, 18.324], [3.975, 6.288, 18.324], [9.164, 4.49, 18.324], [7.435, 6.288, 18.324], [5.705, 8.085, 18.324], [10.894, 6.288, 18.324], [9.164, 8.085, 18.324], [2.246, 0.895, 18.324], [12.624, 8.085, 18.324], [5.705, 0.895, 18.324], [9.164, 0.895, 18.324], [0.516, 0.895, 20.104], [3.975, 0.895, 20.104], [2.246, 2.693, 20.104], [7.435, 0.895, 20.104], [5.705, 2.693, 20.104], [3.975, 4.49, 20.104], [9.164, 2.693, 20.104], [7.435, 4.49, 20.104], [5.705, 6.288, 20.104], [10.894, 4.49, 20.104], [9.164, 6.288, 20.104], [7.435, 8.085, 20.104], [12.624, 6.288, 20.104], [10.894, 8.085, 20.104], [14.353, 8.085, 20.104]]}, "run_times": ["search of a film's placings with PET-MAD (132 atoms): 169 s on 16 vCPUs (AMD EPYC).", "r²SCAN+rVV10 relaxation of a slab, 5 runs (60 to 132 atoms): 48 to 744 s each on 16 vCPUs (AMD EPYC, Intel Xeon)."]}